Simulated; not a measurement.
{"material": "amorphous SiO₂/largely crystalline HfO₂ with an oxide layer of 50% Al and 50% Tc", "family": "dipole layers between amorphous silica and largely crystalline hafnia", "design": {"dopant": "Tc", "codopant": "Al", "share": 50}, "added_cations_1e14_per_cm2": {"Al": 3.63, "Tc": 3.63}, "method": "Learned potentials made this structure. NEP89 quenched the two films, and PET-MAD relaxed them, and then, with every mass set to 25 u, melted the middle of the stack at 5000 K, held it at 3200 K for 4.5 ps, cooled it to 1400 K in 9 ps and then to 100 K, and relaxed it. r²SCAN at 500 eV (PAW, Γ point, dipole correction) then relaxed it for up to 12 steps, towards 0.12 eV/Å. Atoms tagged 0 stayed where the potentials put them, and those tagged 2 moved as one body. The undoped stacks' and crystalline oxides' values were calculated beforehand in the DFT code, with the same PAW files. A threshold shift is the vacuum step of a blank, which is the same stack with a layer of HfO₂, less this stack's. In trials with Tc alone, no chain of bonds joined the silica to the hafnia in 8 of 11 cells. The shift of such a cell is that of two separate faces with the oxide between them, and not of a bonded gate stack.", "check_against_measurements": "This method missed its check: for six elements, differences between mean shifts were 0.32 V off, where 0.25 was allowed and predicting no change gives 0.44. That supports a large change's direction, and not its size. The other quantities are unchecked. Measured with Al alone, in other stacks: +40 mV for each 10¹⁴/cm² (Suarez-Segovia et al., IEEE Electron Device Letters), and +0.12 V for 0.56 nm of its oxide (Zheng et al., IEEE Transactions on Electron Devices, 2022). No measured shift was compared for Tc.", "limits": "There is no silicon channel, gate metal or fixed charge, and the layer was put at the interface by hand. The potentials have no explicit long-range electrostatics. PET-MAD's energies favour large dipoles more than r²SCAN's do, so it probably exaggerates differences between layers. The slab's free faces can set its gap. The melt's height is fixed by an assumed volume for each oxide, which the added thickness mostly repeats.", "note": "This is one small glass. Its step scatters from glass to glass by 0.6 to 1.2 V, depending on the layer, so only the mean of many is a prediction. A state's shares are as the DFT code divides it among the atoms, and another division would give other shares.", "zero_of_the_shifts": "The blank only adds HfO₂ to HfO₂, which should shift nothing, yet its vacuum step lies 0.26 ± 0.05 V from that of the stack with no layer, for an unknown cause. So the zero of these shifts is unsure by about that much, and those from the blank were mostly more negative than the measured ones.", "r2SCAN": {"vacuum_step_hafnia_less_silica_eV": -1.409, "slab_gap_eV": 0.927, "highest_filled_state_shares": {"O": 0.96, "Si": 0.0, "Hf": 0.04, "Tc": 0.0, "Al": 0.0}, "lowest_empty_state_shares": {"O": 0.47, "Si": 0.0, "Hf": 0.02, "Tc": 0.51, "Al": 0.01}, "threshold_shift_V": -0.446, "largest_force_left_eV_per_angstrom": 0.161, "dopants": {"Al": {"effective_coordination_number": 4.41, "oxygen_bond_angstrom": 1.803, "share_of_its_oxygens_on_Si": 0.12, "share_of_its_oxygens_on_Hf": 0.75}, "Tc": {"effective_coordination_number": 4.07, "oxygen_bond_angstrom": 1.74, "share_of_its_oxygens_on_Si": 0.0, "share_of_its_oxygens_on_Hf": 0.59}}, "Si_O_Si_bridges": 44, "oxygens_on_one_Si": 8, "O_O_bonds": 0}, "structure_from_the_learned_potentials": {"cell_angstrom": [10.5, 10.5, 31.0], "elements": "O O O O O O O O O O Si O O Si O Si O Si Si Si O O Si O Si Si O O O O O O O O O Si Si Si Si O O O O Si Si Si Si O O O O O O Si O Si Si Si O Si Si O O O Si O O O O O O O Hf O O Hf O O O Hf Hf O Hf O Hf Hf Hf Hf O Hf O O Hf O O O Hf Hf Hf O O O O O O O O O O O O Hf Hf O Hf Hf O O O Hf O O Hf O O O O O Hf O O O O O O Hf O O Hf O O O O Hf O O O Tc O O Al O O Al O O Tc O O O O O O O Al O O Al O O Tc Tc", "tags": "0000001010011001100101110011100000010111111100110101001010111010101111111112112222111122112121221122222111122212112212111111212121221221221122221111111111111111111111111111", "positions_angstrom": [[5.554, 1.892, 6.469], [6.562, 4.452, 5.961], [10.26, 9.547, 7.907], [0.335, 1.472, 9.025], [4.855, 10.169, 7.834], [3.696, 0.195, 5.493], [7.95, 6.768, 11.949], [0.95, 10.071, 5.58], [10.187, 6.703, 13.237], [6.982, 8.707, 7.935], [5.445, 3.518, 6.763], [3.652, 7.767, 14.025], [4.62, 0.998, 11.721], [2.313, 3.588, 6.397], [0.058, 5.784, 8.172], [3.597, 7.0, 9.847], [2.321, 5.724, 12.535], [0.138, 5.9, 6.558], [1.889, 1.726, 8.629], [8.027, 7.321, 19.033], [4.656, 7.613, 8.739], [2.083, 7.076, 9.252], [4.502, 7.77, 12.617], [9.532, 4.647, 11.792], [2.177, 0.62, 5.953], [10.296, 10.442, 9.235], [6.323, 5.747, 10.243], [5.37, 9.81, 15.276], [8.773, 2.191, 11.83], [8.821, 9.131, 5.876], [3.919, 3.954, 6.305], [5.776, 3.847, 8.353], [0.394, 7.495, 6.208], [2.238, 0.575, 7.561], [6.264, 9.827, 5.693], [5.7, 10.283, 11.62], [7.304, 8.705, 6.321], [3.162, 1.674, 11.403], [0.804, 6.096, 9.565], [1.454, 8.864, 12.793], [8.854, 0.151, 9.979], [5.428, 6.445, 12.648], [3.704, 7.894, 11.212], [2.638, 4.755, 11.3], [7.601, 5.665, 6.403], [6.919, 4.729, 9.157], [8.675, 0.61, 11.543], [5.365, 9.13, 12.7], [7.612, 5.646, 8.026], [3.784, 5.454, 10.332], [9.173, 5.46, 5.957], [9.902, 10.473, 12.387], [2.057, 3.175, 7.944], [10.387, 9.056, 6.364], [0.818, 9.778, 10.324], [5.102, 0.3, 6.349], [6.647, 5.813, 11.832], [5.566, 8.991, 8.699], [1.344, 4.733, 10.283], [0.934, 10.092, 11.934], [8.316, 3.658, 11.464], [7.103, 7.134, 5.866], [7.019, 4.279, 12.272], [1.957, 2.213, 5.531], [9.5, 6.271, 11.89], [1.336, 4.87, 6.047], [5.783, 9.598, 10.163], [7.183, 0.253, 12.034], [1.966, 0.856, 12.133], [10.238, 6.831, 10.548], [2.948, 1.565, 9.81], [7.94, 3.709, 9.876], [10.452, 7.346, 17.285], [0.62, 10.211, 21.152], [2.505, 10.115, 19.615], [1.399, 7.284, 23.975], [7.349, 3.714, 20.994], [7.544, 4.374, 16.876], [8.398, 5.918, 25.45], [10.149, 4.619, 25.079], [4.901, 2.035, 23.978], [4.901, 5.915, 25.447], [0.642, 10.49, 18.916], [1.649, 2.154, 21.704], [1.382, 3.268, 20.074], [3.15, 0.7, 21.364], [6.647, 9.867, 25.077], [6.652, 4.622, 25.078], [8.33, 6.709, 21.863], [6.383, 2.869, 17.093], [6.647, 8.395, 23.685], [4.993, 4.225, 16.583], [1.398, 2.033, 23.979], [3.757, 7.644, 19.885], [1.398, 8.724, 25.5], [8.397, 0.666, 25.454], [1.505, 7.152, 13.768], [6.275, 5.899, 17.117], [10.147, 9.869, 25.078], [3.15, 3.144, 23.693], [10.149, 3.145, 23.691], [8.396, 8.724, 25.497], [4.902, 3.475, 25.504], [5.856, 7.162, 15.744], [1.501, 6.873, 21.781], [10.331, 9.268, 17.653], [8.728, 1.763, 21.8], [4.895, 0.666, 25.449], [10.149, 8.394, 23.688], [3.149, 8.396, 23.687], [5.202, 7.173, 21.816], [8.398, 7.283, 23.972], [5.374, 8.797, 20.522], [9.145, 0.127, 19.709], [4.898, 7.283, 23.973], [3.15, 4.619, 25.08], [6.358, 0.274, 20.444], [1.4, 5.914, 25.448], [2.425, 3.629, 17.531], [6.653, 5.476, 21.409], [4.283, 9.688, 21.755], [4.867, 9.785, 18.654], [6.06, 2.381, 20.386], [4.842, 4.707, 21.404], [8.4, 3.476, 25.504], [4.685, 1.937, 21.817], [10.146, 5.866, 23.492], [2.114, 5.202, 15.173], [8.399, 2.032, 23.979], [7.077, 1.556, 15.443], [1.398, 3.473, 25.507], [3.141, 0.617, 23.493], [7.432, 9.989, 17.239], [3.149, 5.868, 23.493], [10.144, 0.617, 23.494], [3.426, 6.101, 21.221], [4.898, 8.723, 25.501], [6.646, 0.617, 23.493], [10.187, 6.218, 21.277], [8.469, 9.431, 22.038], [1.396, 0.664, 25.452], [6.65, 5.867, 23.49], [6.652, 3.146, 23.69], [3.147, 9.87, 25.078], [0.751, 2.826, 15.366], [2.135, 0.441, 17.291], [3.108, 3.259, 11.763], [1.308, 4.146, 16.228], [7.318, 8.714, 19.48], [3.498, 8.548, 16.899], [3.199, 7.421, 18.201], [6.853, 6.234, 19.423], [1.547, 6.935, 18.307], [4.49, 8.197, 15.542], [4.363, 6.103, 17.968], [5.352, 3.504, 18.869], [7.0, 10.327, 15.598], [4.673, 1.372, 17.001], [10.45, 4.431, 20.626], [3.645, 1.72, 19.418], [7.165, 1.733, 18.596], [0.798, 7.489, 15.569], [8.094, 9.587, 14.593], [9.557, 7.136, 19.554], [7.455, 0.026, 19.068], [8.197, 7.094, 17.433], [10.472, 5.014, 16.875], [3.952, 4.4, 18.204], [2.841, 4.684, 19.795], [0.57, 1.956, 18.894], [9.437, 0.191, 21.562], [3.663, 0.453, 18.103]]}, "structure_after_r2SCAN": {"cell_angstrom": [10.5, 10.5, 31.0], "elements": "O O O O O O O O O O Si O O Si O Si O Si Si Si O O Si O Si Si O O O O O O O O O Si Si Si Si O O O O Si Si Si Si O O O O O O Si O Si Si Si O Si Si O O O Si O O O O O O O Hf O O Hf O O O Hf Hf O Hf O Hf Hf Hf Hf O Hf O O Hf O O O Hf Hf Hf O O O O O O O O O O O O Hf Hf O Hf Hf O O O Hf O O Hf O O O O O Hf O O O O O O Hf O O Hf O O O O Hf O O O Tc O O Al O O Al O O Tc O O O O O O O Al O O Al O O Tc Tc", "tags": "0000001010011001100101110011100000010111111100110101001010111010101111111112112222111122112121221122222111122212112212111111212121221221221122221111111111111111111111111111", "positions_angstrom": [[5.554, 1.892, 6.469], [6.562, 4.452, 5.961], [10.26, 9.547, 7.907], [0.335, 1.472, 9.025], [4.855, 10.169, 7.834], [3.696, 0.195, 5.493], [8.003, 6.772, 11.958], [0.95, 10.071, 5.58], [10.241, 6.716, 13.263], [6.982, 8.707, 7.935], [5.445, 3.518, 6.763], [3.769, 7.692, 14.087], [4.667, 1.022, 11.687], [2.313, 3.588, 6.397], [0.058, 5.784, 8.172], [3.613, 6.994, 9.854], [2.372, 5.657, 12.58], [0.138, 5.9, 6.558], [1.889, 1.726, 8.629], [8.427, 6.794, 19.043], [4.656, 7.613, 8.739], [2.101, 7.067, 9.262], [4.55, 7.782, 12.629], [9.568, 4.644, 11.817], [2.177, 0.62, 5.953], [10.296, 10.442, 9.235], [6.343, 5.754, 10.253], [5.847, 9.299, 15.332], [8.775, 2.189, 11.826], [8.821, 9.131, 5.876], [3.919, 3.954, 6.305], [5.776, 3.847, 8.353], [0.394, 7.495, 6.208], [2.238, 0.575, 7.561], [6.264, 9.827, 5.693], [5.728, 10.294, 11.611], [7.304, 8.705, 6.321], [3.193, 1.665, 11.387], [0.823, 6.086, 9.558], [1.489, 8.884, 12.832], [8.86, 0.144, 9.988], [5.498, 6.481, 12.648], [3.704, 7.863, 11.25], [2.668, 4.729, 11.293], [7.601, 5.665, 6.403], [6.919, 4.729, 9.157], [8.699, 0.606, 11.547], [5.336, 9.181, 12.716], [7.612, 5.646, 8.026], [3.807, 5.451, 10.347], [9.173, 5.46, 5.957], [9.937, 10.494, 12.394], [2.057, 3.175, 7.944], [10.387, 9.056, 6.364], [0.824, 9.777, 10.331], [5.102, 0.3, 6.349], [6.7, 5.825, 11.83], [5.566, 8.991, 8.699], [1.367, 4.731, 10.295], [0.964, 10.096, 11.936], [8.346, 3.666, 11.466], [7.103, 7.134, 5.866], [7.06, 4.296, 12.286], [1.957, 2.213, 5.531], [9.548, 6.269, 11.912], [1.336, 4.87, 6.047], [5.798, 9.577, 10.174], [7.22, 0.212, 12.06], [2.011, 0.847, 12.138], [10.289, 6.825, 10.573], [2.952, 1.557, 9.804], [7.955, 3.725, 9.885], [10.874, 6.83, 17.338], [1.056, 9.774, 21.183], [2.953, 9.526, 19.604], [1.892, 6.814, 24.028], [7.787, 3.177, 20.973], [7.833, 3.908, 16.824], [8.891, 5.448, 25.503], [10.642, 4.149, 25.132], [5.394, 1.565, 24.031], [5.394, 5.445, 25.5], [1.119, 9.999, 18.863], [2.168, 1.703, 21.716], [1.834, 2.817, 20.112], [3.645, 0.216, 21.41], [7.14, 9.398, 25.13], [7.144, 4.152, 25.13], [8.81, 6.24, 21.899], [6.666, 2.418, 17.071], [7.14, 7.925, 23.738], [5.251, 3.746, 16.608], [1.891, 1.563, 24.032], [4.272, 7.153, 19.974], [1.89, 8.254, 25.553], [8.89, 0.196, 25.507], [1.592, 7.113, 13.7], [6.595, 5.459, 17.082], [10.64, 9.399, 25.131], [3.643, 2.674, 23.746], [10.642, 2.675, 23.744], [8.889, 8.254, 25.55], [5.395, 3.005, 25.557], [6.03, 6.666, 15.706], [1.974, 6.415, 21.826], [10.718, 8.762, 17.673], [9.24, 1.301, 21.855], [5.388, 0.196, 25.502], [10.642, 7.925, 23.74], [3.642, 7.926, 23.74], [5.695, 6.67, 21.897], [8.891, 6.813, 24.025], [5.907, 8.278, 20.622], [9.549, -0.319, 19.667], [5.391, 6.813, 24.026], [3.643, 4.149, 25.133], [6.893, -0.189, 20.541], [1.892, 5.444, 25.501], [2.707, 3.149, 17.719], [7.128, 4.953, 21.48], [4.751, 9.193, 21.769], [5.481, 9.28, 18.749], [6.451, 1.886, 20.369], [5.316, 4.214, 21.464], [8.893, 3.006, 25.557], [5.151, 1.457, 21.857], [10.639, 5.396, 23.545], [2.157, 4.065, 15.095], [8.892, 1.562, 24.032], [7.468, 1.101, 15.482], [1.891, 3.003, 25.56], [3.634, 0.147, 23.546], [7.952, 9.489, 17.209], [3.642, 5.398, 23.546], [10.637, 0.147, 23.547], [3.902, 5.619, 21.316], [5.391, 8.253, 25.554], [7.139, 0.147, 23.546], [10.663, 5.758, 21.322], [8.96, 9.012, 22.098], [1.889, 0.194, 25.505], [7.143, 5.397, 23.543], [7.144, 2.676, 23.743], [3.64, 9.4, 25.131], [0.651, 2.001, 16.044], [2.545, -0.017, 17.359], [3.137, 3.245, 11.759], [1.437, 3.42, 16.455], [7.812, 8.229, 19.508], [3.94, 8.263, 17.076], [3.632, 7.024, 18.334], [7.241, 5.76, 19.505], [1.976, 6.575, 18.39], [4.761, 7.826, 15.573], [4.718, 5.681, 17.969], [5.698, 3.046, 18.87], [7.467, 9.868, 15.596], [5.047, 0.755, 16.984], [10.917, 3.956, 20.724], [4.227, 1.067, 19.448], [7.449, 1.208, 18.541], [1.253, 6.923, 15.614], [8.53, 9.174, 14.532], [9.965, 6.554, 19.53], [7.794, -0.478, 19.032], [8.517, 6.605, 17.434], [10.8, 4.568, 17.072], [4.292, 3.972, 18.226], [3.289, 4.251, 19.869], [0.985, 1.449, 19.014], [9.873, -0.255, 21.46], [4.14, -0.199, 18.109]]}, "run_times": ["melt and quench of 2 cells with the learned potential PET-MAD, 64 runs (172 atoms): 3,551 to 6,414 s each on 4 vCPUs (AMD EPYC, Intel Xeon).", "r²SCAN relaxation, 128 runs (172 atoms): 168 to 1,793 s each on 16 vCPUs (AMD EPYC, Intel Xeon).", "HSE06 single point, 2 runs (172 atoms): 1,101 to 1,253 s each on 16 vCPUs (AMD EPYC, Intel Xeon)."]}